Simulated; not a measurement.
{"formula": "Er3Ir3Ga8", "space_group": "Immm", "property": "phonon-limited electrical resistivity", "method": {"name": "Harmonic phonons and their coupling to the electrons by linear response in r²SCAN, without spin–orbit coupling, and then the Boltzmann equation, whose result our own script scales to the converged plasma energy", "program": "our DFT code", "known_error": "In our tests it gave 0.35 to 1.6 times the measured resistivities of 37 compounds, and typically 0.85 times, but no crystal in those tests has 4f moments."}, "notes": ["The mesh of phonons stands for a supercell 12 Å wide. The electrons' smearing of 0.4 eV, with which the phonons were calculated, can hide a weak charge-density wave. For the sums over the Fermi surface, the phonons and their coupling were interpolated onto a much denser mesh.", "The resistivity that is given without an axis is the inverse of the conductivity's mean over directions, the mean free path is a mean too, and the plasma energy a root mean square.", "The 4f moments of Er, which would scatter the carriers too, are left out. Spin–orbit coupling is left out, which may matter with Ir.", "In our tests on 20 superconductors, λ in r²SCAN was typically 1.5 times the value inferred from experiment.", "The remaining notes are on the crystal's structure and ground state.", "Er is calculated as trivalent, with its 4f electrons held in the core, so their moment and levels are left out. Its PAW file is pslibrary's, regenerated with an added f projector that was set by agreement with VASP.", "The ground state's values with spin–orbit coupling are our DFT code's without it, plus the changes that VASP finds in r²SCAN, since our DFT code can't add it with our PAW files that hold 4f electrons in the core."], "caution": "Some of these results are doubtful; see the notes after them.", "values": {"resistivity_300K_microohm_cm": 64, "resistivity_by_axis_300K_microohm_cm": {"a": 52, "b": 52, "c": 120}, "resistivity_rise_300K_percent_per_K": 0.35, "resistivity_77K_microohm_cm": 12, "resistivity_of_8nm_wire_along_best_of_three_axes_300K_microohm_cm": 72, "current_weighted_mean_free_path_300K_nm": 4.1, "drude_lifetime_300K_fs": 8.7, "electronic_thermal_conductivity_by_wiedemann_franz_300K_W_per_m_K": 11, "plasma_energy_eV": 3.0, "plasma_energy_by_axis_eV": {"a": 3.3, "b": 3.2, "c": 2.2}, "root_mean_square_fermi_speed_1e6_m_per_s": 0.37, "states_of_both_spins_at_fermi_level_per_eV_per_atom": 0.44, "electron_phonon_coupling_lambda": 0.49, "transport_electron_phonon_coupling": 0.5, "phonon_energy_below_which_half_of_the_transport_coupling_lies_meV": 12, "phonon_energy_below_which_half_of_the_resistivity_at_77K_lies_meV": 11}, "structure": {"cell": {"a": 4.147, "b": 9.72, "c": 12.242}, "sites": [["Er", "2a", 0, 0, 0], ["Er", "4i", 0, 0, 0.3321], ["Ir", "2d", 0.5, 0, 0.5], ["Ir", "4h", 0, 0.2226, 0.5], ["Ga", "8l", 0, 0.2843, 0.1236], ["Ga", "8l", 0, 0.3709, 0.3292]], "relaxed_in": "r²SCAN", "starting_structure": "a calculated one from the Materials Project"}, "ground_state": {"method": "r²SCAN", "program": "our DFT code", "energy_above_hull_meV_per_atom": 62, "magnetic_order_without_4f_moments": "none"}, "notes_on_the_results": {"notes": ["In μΩ cm, the resistivity is 1207 times the transport coupling, λ_tr, over the square of the plasma energy in eV, times 0.97 for how fully 300 K excites the phonons, and times 0.97 for the rest: the current favours the states that scatter least, and the bands change within kT of the Fermi level. The rise with temperature and the value at 77 K are by Ziman's formula, which at 77 K lay 10 to 80% above the full Boltzmann equation in our tests.", "The wire is a square one along b, the best of three directions at right angles, whose walls scatter every electron diffusely. Wires in other directions may differ: in our two tests on cubic metals, they gave up to 7% more in NiAl, and about twice as much in ReO₃.", "The mean free path isn't scaled to the converged plasma energy, and its convergence with the mesh for the Fermi surface wasn't checked. With an eighth of the points on the mesh for the Fermi surface, the resistivity comes out within 1%, and the wire's differs by under 1%. The full mesh's density of states is within 3% of the converged one. The phonons' own mesh wasn't refined. The phonons were calculated directly at none of the wavevectors that would double the primitive cell, so an instability there could be missed."]}, "run_times": {"this_property": ["Our DFT code, r²SCAN single point (14 atoms, 40 k-points): 11 s on 4 vCPUs (Intel Xeon).", "Our DFT code, r²SCAN single point (14 atoms, 375 k-points): 13 s on 16 vCPUs (Intel Xeon).", "Our DFT code, r²SCAN relaxation (14 atoms, 160 k-points, 2 steps): 20 s on 16 vCPUs (AMD EPYC).", "Our DFT code, r²SCAN DFPT electron–phonon coupling with its ground state, Boltzmann resistivity and Eliashberg equations (14 atoms, 243 k-points, 9-point q-mesh, 4,608-point fine k- and q-mesh): 3.4 h on 60 vCPUs (Intel Xeon).", "Together these used 203 vCPU-hours."]}}